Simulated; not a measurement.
{"formula": "Y6BiP2Se3", "space_group": "C2/m", "property": "electric field gradients and quadrupole couplings", "method": {"name": "r²SCAN+rVV10", "program": "dft", "known_error": "In our tests on 74 crystals, 83 quadrupole couplings of various elements lay typically 10% from the measured ones, and within 25% four times in five, though small ones can be far off."}, "notes": ["The gradients are for atoms at rest. Vzz is the tensor's principal value of largest size. A coupling is the size of eQVzz/h, for the isotope's tabulated quadrupole moment Q (Stone, IAEA, INDC(NDS)-0833, 2021, and for Bi arXiv:2503.19488). A site's number counts its element's sites in the structure's order. The gradients are calculated with harder PAW data than usual, which can change the gradients at elements other than Bi by about a tenth.", "Spin–orbit coupling is left out, which can move the gradients at and beside Bi. In our tests it moved some heavy elements' by next to nothing, and Bi's in Bi₂Se₃ by over half."], "caution": "Some of these results are doubtful; see the notes after them.", "structure": {"cell": {"a": 17.939, "b": 4.088, "c": 8.284, "beta": 103.08}, "sites": [["Y", "4i", 0.1732, 0, 0.5735], ["Y", "4i", 0.1738, 0, 0.1103], ["Y", "4i", 0.4904, 0, 0.7314], ["Bi", "2a", 0, 0, 0], ["P", "4i", 0.3317, 0, 0.6622], ["Se", "2c", 0, 0, 0.5], ["Se", "4i", 0.3372, 0, 0.1655]], "relaxed_in": "r²SCAN+rVV10", "starting_structure": "a calculated one from the Alexandria database"}, "values": {"sites": {"Y1": {"Vzz_1e21_V_per_m2": 0.68, "asymmetry": 0.45}, "Y2": {"Vzz_1e21_V_per_m2": -1.21, "asymmetry": 0.39}, "Y3": {"Vzz_1e21_V_per_m2": 1.3, "asymmetry": 0.31}, "Bi": {"Vzz_1e21_V_per_m2": 3.62, "asymmetry": 0.05, "Vzz_axis": "at 70° to its shortest bond (to Y)", "isotope": "209Bi", "quadrupole_coupling_size_MHz": 36.9, "highest_NQR_line_MHz": 6.15}, "P": {"Vzz_1e21_V_per_m2": 0.58, "asymmetry": 0.86}, "Se1": {"Vzz_1e21_V_per_m2": 3.68, "asymmetry": 0.85}, "Se2": {"Vzz_1e21_V_per_m2": -2.65, "asymmetry": 0.63}}}, "ground_state": {"method": "r²SCAN+rVV10", "program": "dft", "energy_above_hull_meV_per_atom": 41, "magnetic_order": "none"}, "notes_on_the_results": {"notes": ["At Bi, a coarser mesh of k-points changes the gradient by 5%.", "By Löwdin's projections, Bi's p orbital along the axis of Vzz holds 1.33 electrons, and the two across it 1.31 each on average. These counts move charge from anions to cations, so they compare only between sites with like neighbours, and to about 0.03 electron. In our tests an imbalance of under 0.2 electron followed the gradient poorly.", "At Y1, Y2, Y3, P, Se1 and Se2, a coarser mesh of k-points may change the gradient by up to a quarter, or by 0.04 × 10²¹ V/m² where it is small.", "Where the asymmetry is near 1, Vzz's sign and axis say little."]}, "run_times": {"this_property": ["r²SCAN+rVV10 single point with electric field gradients, 2 runs (12 atoms, 800 eV cutoff): 29 s (288 k-points) and 78 s (756 k-points) on 16 vCPUs (AMD EPYC).", "r²SCAN+rVV10 single point (12 atoms, 288 k-points): 18 s on 16 vCPUs (AMD EPYC).", "Together these used 33 vCPU-minutes."]}}